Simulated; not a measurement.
{"formula": "MgZnTi2O6", "space_group": "R3", "property": "elastic stiffness", "method": {"name": "r²SCAN, from the stresses under strains of about 1% with the atoms relaxed, at 0 K", "program": "dft", "known_error": "In our tests of r²SCAN on semiconductors and insulators without moments, the bulk modulus was typically 6% from the measured one (167 crystals), and the shear modulus 4%, mostly too high (57)."}, "notes": ["The constants are the independent ones, in Voigt's notation, with x along a and y in the plane of a and b.", "The first three moduli are a polycrystal's, as Hill's means of Reuss's and Voigt's bounds, and they give the sound speeds and the Debye temperature. The hydrostatic bulk modulus is a single crystal's, in the limit of zero pressure. The minimum conductivity is Cahill's estimate of what vibrations alone would carry in the same solid fully disordered, at high temperature, and isn't the crystal's.", "An elastically stable crystal can still have unstable vibrations.", "The remaining notes are on the crystal's structure and ground state.", "In a wide-gap oxide of Ti, V, Nb, Ta, Mo or W, the gap in r²SCAN is typically 0 to 15% below the measured edge of absorption, by our tests."], "values": {"bulk_modulus_GPa": 186, "shear_modulus_GPa": 80.6, "young_modulus_GPa": 211, "poisson_ratio": 0.31, "elastically_stable": true, "elastic_constants_GPa": {"C11": 345, "C12": 160, "C13": 102, "C33": 277, "C44": 64.4, "C14": 18.0, "C15": 1.2}, "density_g_per_cm3": 4.55, "hydrostatic_bulk_modulus_GPa": 183, "bulk_modulus_bounds_GPa": [183, 188], "shear_modulus_bounds_GPa": [76.7, 84.5], "universal_anisotropy_index": 0.54, "bulk_over_shear_modulus": 2.3, "young_moduli_along_x_y_z_GPa": [249, 249, 236], "linear_compressibilities_along_x_y_z_per_TPa": [1.47, 1.47, 2.53], "longitudinal_sound_speed_km_per_s": 8.03, "transverse_sound_speed_km_per_s": 4.21, "mean_sound_speed_km_per_s": 4.71, "debye_temperature_K": 645, "minimum_lattice_thermal_conductivity_W_per_m_K": 1.9}, "structure": {"cell": {"a": 5.06, "c": 13.89}, "sites": [["Mg", "3a", 0, 0, 0], ["Zn", "3a", 0, 0, 0.2847], ["Ti", "3a", 0, 0, 0.4995], ["Ti", "3a", 0, 0, 0.7895], ["O", "9b", 0.0167, 0.6482, 0.0669], ["O", "9b", 0.0399, 0.3506, 0.5592]], "relaxed_in": "r²SCAN", "starting_structure": "a calculated one from the Materials Project"}, "ground_state": {"method": "r²SCAN", "program": "dft", "energy_above_hull_meV_per_atom": 4, "magnetic_order": "none"}, "run_times": {"this_property": ["r²SCAN relaxation in a fixed cell for the elastic constants, 5 runs (10 atoms, 6×6×6 k-mesh): from 7 s (2 steps) to 19 s (5 steps) on 16 vCPUs (AMD EPYC), summing to 77 s."]}}